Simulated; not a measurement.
{"formula": "NaPO3NH3", "space_group": "P6_3", "property": "Seebeck coefficient against doping and temperature", "of": {"carriers": "electrons"}, "method": {"name": "Boltzmann equation at a constant relaxation time, on r²SCAN's bands with spin–orbit coupling", "program": "The DFT code and BoltzTraP2 26.3.1", "known_error": "In our only tests with gaps over 1 eV in r²SCAN, on three oxides and TiCoSb, whose gaps reach 2.2 eV, it fell short of all 14 measured coefficients, typically by a third."}, "notes": ["BoltzTraP2 interpolated the bands from 51 k-points that symmetry leaves distinct, and misses further points near the edges by about 1 meV.", "Each mass is that of one parabolic band with as many electrons and the same conductivity or Seebeck coefficient.", "The values without an axis are for grains of all orientations side by side.", "While one sign of carrier conducts, the coefficient depends on how the relaxation time changes with energy, and not on its length. The second set of values has scattering in proportion to the density of states, which in doped crystals missed measurements by more, nearly always falling short, and sometimes had the wrong sign.", "The highest power factor is sought among the dopings of 10¹⁷ to 10²¹ per cm³ that give the coefficient the carriers' own sign, and leave the Fermi level within 0.5 eV of the gap.", "Doping only moves the Fermi level in the static crystal's bands, which is crude at 10²¹ per cm³. Phonon drag and polarons are left out, and whether the crystal can be so doped or so heated isn't calculated.", "The remaining notes are on the crystal's structure and ground state.", "The gap in r²SCAN is typically 20 to 30% too narrow, by our tests."], "caution": "Some of these results are doubtful; see the notes after them.", "structure": {"cell": {"a": 5.743, "c": 5.995}, "sites": [["Na", "2a", 0, 0, 0], ["P", "2b", "1/3", "2/3", 0.1901], ["O", "6c", 0.1495, 0.3739, 0.2485], ["N", "2b", "1/3", "2/3", 0.8923], ["H", "6c", 0.1549, 0.6473, 0.8314]], "relaxed_in": "r²SCAN", "starting_structure": "a calculated one from the Materials Project"}, "values": {"net_doping_per_cm3": [1e+18, 1e+19, 1e+20, 1e+21], "seebeck_coefficient_microvolt_per_K": {"300 K": [-406, -215, -69, null], "600 K": [-496, -300, -126, null], "900 K": [-549, -352, -168, null]}, "seebeck_coefficient_with_scattering_by_density_of_states_microvolt_per_K": {"300 K": [-357, -172, -46, null], "600 K": [-448, -254, -90, null], "900 K": [-500, -304, -126, null]}, "seebeck_coefficient_by_axis_microvolt_per_K": {"a": {"300 K": [-406, -215, -69, null], "600 K": [-496, -300, -125, null], "900 K": [-549, -352, -168, null]}, "c": {"300 K": [-406, -215, -70, null], "600 K": [-496, -301, -126, null], "900 K": [-550, -353, -168, null]}}, "conductivity_over_relaxation_time_1e18_per_ohm_m_s": {"300 K": [0.055, 0.55, 5.3, null], "600 K": [0.054, 0.54, 5.2, null], "900 K": [0.053, 0.53, 5.1, null]}, "conductivity_over_relaxation_time_by_axis_1e18_per_ohm_m_s": {"a": {"300 K": [0.052, 0.52, 5.0, null], "600 K": [0.051, 0.51, 5.0, null], "900 K": [0.05, 0.5, 4.9, null]}, "c": {"300 K": [0.06, 0.6, 5.9, null], "600 K": [0.059, 0.59, 5.8, null], "900 K": [0.058, 0.58, 5.7, null]}}, "fermi_level_above_the_conduction_band_bottom_eV": {"300 K": [-0.06, 0.01, 0.15, null], "600 K": [-0.17, -0.04, 0.13, null], "900 K": [-0.3, -0.12, 0.11, null]}, "conductivity_mass_in_electron_masses": {"300 K": [0.51, 0.52, 0.53, null], "600 K": [0.52, 0.53, 0.54, null], "900 K": [0.54, 0.54, 0.55, null]}, "seebeck_mass_in_electron_masses": {"300 K": [0.51, 0.51, 0.51, null], "600 K": [0.51, 0.51, 0.52, null], "900 K": [0.51, 0.51, 0.52, null]}, "highest_power_factor_over_relaxation_time_1e10_W_per_m_K2_s": {"300 K": 3.0, "600 K": 8.3, "900 K": 15}, "doping_at_that_power_factor_per_cm3": {"300 K": 3e+19, "600 K": 9e+19, "900 K": 2e+20}, "seebeck_coefficient_at_that_power_factor_microvolt_per_K": {"300 K": -129, "600 K": -133, "900 K": -136}, "gap_of_these_bands_eV": 5.9}, "ground_state": {"method": "r²SCAN", "program": "dft", "energy_above_hull_meV_per_atom": 0, "magnetic_order": "none"}, "notes_on_the_results": {"notes": ["The bands have a gap of 5.90 eV, against a gap of 5.90 eV without spin–orbit coupling.", "Within 0.3 eV of their bottom, the conduction bands have minima at Γ (one valley).", "A null Seebeck coefficient at one doping is where the Fermi level would lie over 0.5 eV beyond the gap, which wasn't calculated."]}, "run_times": {"this_property": ["r²SCAN+SOC single point with band energies, 2 runs (18 atoms, 4×4×4 k-mesh): 12 s (bands at 39 k-points) and 14 s (bands at 36 k-points) on 16 vCPUs (AMD EPYC).", "BoltzTraP2, band interpolation and Boltzmann transport (18 atoms, 14 bands, 51 irreducible k-points): 8 s on 4 vCPUs (AMD EPYC).", "BoltzTraP2, band interpolation and search for valleys (18 atoms, 14 bands, 51 irreducible k-points): 3 s on 4 vCPUs (AMD EPYC).", "Together these used 7.7 vCPU-minutes."]}}